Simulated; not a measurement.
{"material": "Im-3m Cr(100) on P4₂/mnm V₈N(100)", "family": "joints between two conductors", "design": {"substrate": "V8N", "film": "Cr", "fit": 1}, "method": "One abrupt interface between two stoichiometric slabs in vacuum, at 0 K, with the film strained to the substrate. Indices are on the axes of each space group's standard setting. Each crystal was relaxed beforehand in r²SCAN+rVV10 in VASP. The learned potential PET-MAD ranked its faces and endings, and with D3 chose the arrangement, and but for magnetic metals and some other magnets set the film's thinning and inner displacements and each slab's far face, which DFT holds as they are. r²SCAN+rVV10 in our DFT code (PAW, 480 eV, dipole correction) relaxed up to 6 Å on each side of the interface, and the same atoms of each slab alone, for up to three pairs of endings. The values are those of the pair with the highest work of separation less the cost of its two cuts, which is the potential's less what the bare slabs gain in DFT. V₈N, which isn't taken to be a magnet, has no spin as a bare slab in those relaxations. Where that lowers it, the joined cell is also started from the lowest slab's spins, in both directions. Each cell's lowest state counts, and those single points give the energies and the levels.", "check_against_measurements": {"summary": "The works were compared with published values for 30 pairs. The 6 pairs of solid elements, whose values rest on estimated surface energies, were 0.27 J/m² off (root mean square), but the 24 of a metal on a carbide, nitride or boride, mostly measured as liquid drops and then raised by 28% (the median by which the solid metals' calculated surface energies exceed their liquids' measured surface tensions), were 1.3 J/m² too high on average, and their differences hardly beat predicting none (1.15 against 1.26 J/m²). The work functions of 41 faces, nearly all of elements, were 0.31 eV off, and 0.11 eV too low on average. Works between other compounds, and the distance, are unchecked. About a fifth of the library was added after this comparison: most of its magnets, ordered alloys and semimetals, every crystal of over 24 atoms, and those with Pr, Nd or a noble gas.", "properties": {"work of separation": {"bar": "missed, with an error in a change of 1.18 J/m², against a bar of 0.45 and 1.44 for predicting no change", "least_change_taken_as_resolved": "1.45 J/m²"}, "contact potential": {"bar": "missed, with an error in a change of 0.41 eV, against a bar of 0.30 and 0.82 for predicting no change", "least_change_taken_as_resolved": "0.45 eV"}}}, "warnings": ["r²SCAN makes chromium's moments several times too large, and its real order is a spin-density wave, so these values needn't be real chromium's.", "Chromium's calculated lattice constant is 2.3% over the measured one, so the strains aren't real chromium's.", "Nothing tests how far the two crystals would react in time, or whether this interface could be grown. Other faces, endings or oxygen contents can give very different values."], "caution": "Some of these results are doubtful; see the notes after them.", "substrate": {"formula": "V8N", "space_group": "P4_2/mnm", "lattice_lengths_A": [8.673, 8.673, 2.954], "face": "(100)", "cells_in_the_ending": 1, "outer_planes_before_relaxing": "V₂, V₂ at 0.4 Å, N at 1.4 Å, V₃ at 2.4 Å", "on_the_relaxed_bare_face": "each element's outermost atom lies at a depth of 0.0 Å for V and 1.3 Å for N", "bare_work_function_eV": 4.59}, "film": {"formula": "Cr", "space_group": "Im-3m", "lattice_lengths_A": [2.951, 2.951, 2.951], "face": "(100)", "cells_in_the_ending": 1, "outer_planes_before_relaxing": "Cr, Cr at 1.5 Å, Cr at 3.0 Å", "space_group_note": "The group is that without the spins. The cell was relaxed in a magnetic order of lower symmetry.", "note": "The lattice lengths are the unstrained crystal's, and the bare levels the strained film's.", "bare_work_function_eV": 3.81}, "fit": "3 cells of Cr(100) on 1 of V₈N(100), with [010] along [001], in 25.6 Å² and 51 atoms; the film is strained by +0.1% and −2.0% in the plane and +1.1% along its normal", "values": {"work_of_separation_J_per_m2": 4.1, "shortest_distance_across_A": 2.32, "contact_potential_eV": -0.78}, "standard_errors": {}, "definitions": {"work_of_separation_J_per_m2": "The energy to part the interface into two relaxed slabs, with the film still strained.", "shortest_distance_across_A": "The shortest distance between an atom of the substrate and one of the film.", "contact_potential_eV": "The film's work function less the substrate's, on the bare faces that join."}, "search": ["the learned potential PET-MAD, with D3's dispersion, relaxed 30 placings of 3 pairs of endings, and has a work of separation of 5.43 J/m² for this one", "V₈N ends, before relaxing and in one cell of its face, in V₂, V₂ at 0.4 Å, N at 1.4 Å, V₃ at 2.4 Å", "Cr ends, before relaxing and in one cell of its face, in Cr, Cr at 1.5 Å, Cr at 3.0 Å", "the potential has no spin, and was given V in place of Cr", "in the search, magnetic Cr kept its bulk's structure throughout"], "other_endings": [], "bonding": "shortest distance across 2.32 Å (Cr–V, the film's atom first); contacts within 1.17 times their covalent radii and 0.7 Å of both atoms' shortest: Cr–V 39.0 per nm² at 2.32–3.13 Å", "magnetism": ["bulk Cr is antiferromagnetic, with 2.7 µB on Cr, which came lowest from 3 collinear starts in VASP's r²SCAN before it was relaxed, by 293 meV for each magnetic atom; longer and non-collinear orders weren't tried, and the real crystal's may differ", "in our DFT code, by Hirshfeld's partition and not in VASP's spheres, its magnetic atoms nearest the interface have 2.2 to 2.6 µB on Cr, against 3.6 µB on Cr at the bare face; inside the slab they have 2.4 µB on Cr", "Cr's cells are counted as magnetic ones, and its slab's moments needn't cancel", "in their lowest states, the joined cell has −5.2 µB, and its parts −1.8"], "moments_of_the_structures_atoms_bohr_magnetons": [-1.28, 0.34, -0.8, 0.88, 0.01, -0.06, 0.01, 0.1, 0.0, -0.08, 0.08, -0.12, -0.0, 0.0, -0.08, 0.05, -0.09, 0.03, 0.17, 0.37, 0.04, 0.06, 0.0, -0.5, -1.1, -0.25, -0.93, -3.57, 2.55, -2.35, 2.4, -2.31, 2.41, -2.2, 2.64, -3.58, 2.55, -2.36, 2.41, -2.33, 2.4, -2.26, 2.21, -3.57, 2.55, -2.35, 2.41, -2.32, 2.4, -2.28, 2.53], "structure": {"cell_A": [[2.954, 0.0, 0.0], [0.0, 8.673, 0.0], [0.0, 0.0, 38.4]], "symbols": "V V V V N V V V V V V V V N V V V V V V V V N V V V V Cr Cr Cr Cr Cr Cr Cr Cr Cr Cr Cr Cr Cr Cr Cr Cr Cr Cr Cr Cr Cr Cr Cr Cr", "substrate_atoms": 27, "positions_from_the_learned_potential_A": [[2.95, 7.17, 7.44], [1.48, 5.37, 7.86], [2.95, 3.3, 7.93], [1.47, 1.16, 8.09], [2.95, 8.62, 8.68], [1.47, 7.68, 9.77], [0.0, 5.48, 9.86], [1.48, 3.35, 9.95], [2.95, 1.3, 10.15], [1.48, 5.71, 11.81], [0.0, 7.68, 12.03], [1.48, 1.1, 12.15], [0.0, 3.36, 12.17], [1.48, 4.34, 13.15], [0.0, 5.32, 14.13], [1.48, 7.56, 14.16], [0.0, 0.97, 14.24], [1.48, 2.96, 14.48], [0.0, 7.32, 16.15], [1.48, 5.37, 16.39], [2.95, 3.22, 16.37], [1.47, 0.93, 16.48], [2.95, 0.03, 17.53], [1.48, 7.7, 18.43], [2.95, 5.34, 18.63], [1.47, 3.32, 18.25], [2.95, 1.41, 18.88], [2.94, 1.86, 30.96], [1.47, 3.31, 29.46], [2.94, 1.86, 27.97], [1.47, 3.31, 26.48], [2.94, 1.86, 24.99], [1.47, 3.31, 23.5], [2.94, 1.86, 22.01], [1.47, 3.31, 20.52], [2.94, 7.64, 30.96], [1.47, 0.41, 29.46], [2.94, 7.64, 27.97], [1.47, 0.41, 26.48], [2.94, 7.64, 24.99], [1.47, 0.41, 23.5], [2.94, 7.64, 22.01], [1.47, 0.41, 20.52], [2.94, 4.75, 30.96], [1.47, 6.2, 29.46], [2.94, 4.75, 27.97], [1.47, 6.2, 26.48], [2.94, 4.75, 24.99], [1.47, 6.2, 23.5], [2.94, 4.75, 22.01], [1.47, 6.2, 20.52]], "relaxed_positions_A": [[2.95, 7.17, 7.44], [1.48, 5.37, 7.86], [2.95, 3.3, 7.93], [1.47, 1.16, 8.09], [2.95, 8.62, 8.68], [1.47, 7.68, 9.77], [0.0, 5.48, 9.86], [1.48, 3.35, 9.95], [2.95, 1.3, 10.15], [1.48, 5.71, 11.81], [0.0, 7.68, 12.03], [1.48, 1.1, 12.15], [0.0, 3.36, 12.17], [1.48, 4.34, 13.15], [-0.0, 5.33, 14.12], [1.48, 7.58, 14.16], [-0.0, 0.97, 14.24], [1.48, 2.97, 14.48], [-0.0, 7.32, 16.17], [1.48, 5.37, 16.38], [2.95, 3.21, 16.38], [1.47, 0.93, 16.51], [2.95, 0.02, 17.57], [1.47, 7.7, 18.48], [2.95, 5.38, 18.57], [1.48, 3.32, 18.22], [2.95, 1.39, 18.92], [2.94, 1.86, 30.94], [1.47, 3.3, 29.45], [2.94, 1.86, 27.96], [1.47, 3.3, 26.47], [2.94, 1.86, 24.99], [1.47, 3.3, 23.51], [2.94, 1.85, 22.02], [1.46, 3.3, 20.54], [2.94, 7.64, 30.94], [1.47, 0.41, 29.45], [2.94, 7.64, 27.96], [1.47, 0.41, 26.47], [2.94, 7.64, 25.0], [1.47, 0.42, 23.53], [2.94, 7.62, 22.04], [1.47, 0.39, 20.67], [2.94, 4.75, 30.94], [1.47, 6.19, 29.45], [2.94, 4.75, 27.96], [1.47, 6.19, 26.47], [2.94, 4.75, 24.99], [1.47, 6.18, 23.52], [2.94, 4.75, 22.0], [1.47, 6.19, 20.57]], "largest_force_eV_per_A": 0.069}, "spins_of_the_non_magnet": ["from the spins that it had in the joined cell, V₈N's bare slab keeps up to 1.3 µB on V, by Hirshfeld's partition, and 1.8 µB in all, and lies 0.14 J/m² below its state with no spin", "from that slab's spins, the joined cell gains next to nothing"], "notes_on_the_results": {"warnings": ["The atoms weren't relaxed again with those spins, and only a few collinear starts were tried. r²SCAN often favours magnetism too much, and the real crystal may have none.", "These values can't be compared with those of a calculation that gives V₈N no spin.", "The comparison with measurements was made on an earlier build than these single points, and wasn't repeated on theirs.", "DFT also relaxed 2 other pairs of endings, which ranked 0.23 and 0.67 J/m² behind before those spins were tried. That is more than the spins are likely to make up, so they weren't run with them, and their values aren't given."]}, "run_times": ["structure search with the learned potential PET-MAD and D3 (51 atoms): 208 s on 16 vCPUs (AMD EPYC).", "r²SCAN+rVV10 relaxation of a slab in our DFT code, 7 runs (24 to 51 atoms): 39 to 676 s each on 16 vCPUs (AMD EPYC, Intel Xeon).", "r²SCAN+rVV10 single point of a slab in our DFT code, 7 runs (24 to 51 atoms): 10 to 629 s each on 16 vCPUs (AMD EPYC, Intel Xeon).", "r²SCAN+rVV10 single point of a slab in our DFT code (27 atoms): 48 s on 8 vCPUs (AMD EPYC).", "r²SCAN+rVV10 single point of a slab, with spin, in our DFT code, 4 runs (24 to 27 atoms): 98 to 649 s each on 8 vCPUs (AMD EPYC, Intel Xeon).", "r²SCAN+rVV10 single point of a slab, with spin, in our DFT code, 3 runs (51 atoms): 633 to 1,672 s each on 16 vCPUs (Intel Xeon)."]}